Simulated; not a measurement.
{"formula": "K2TeI4Cl2", "space_group": "C2/m", "property": "orbital make-up of the electronic states", "method": {"name": "r²SCAN+rVV10, with Löwdin's projections of the states", "program": "our DFT code", "known_error": "In our tests on 61 crystals, our DFT code and VASP agreed within 0.05 eV on a centre and 1 point on a share nine times in ten, but another choice of orbitals often changes a share by 10 to 60% of itself, and typically moves a centre by 0.1 eV, or by 0.3 for an early metal's d and 0.7 for a metal's p."}, "notes": ["Our DFT code projects the states on free atoms' orbitals, made orthogonal by Löwdin's method, and our own script averages over energy, so counts and shares are approximate.", "A shell's centre is the mean energy of the middle 80% of its filled states, over all its element's atoms, and its marks are the means around their 10% and 90% points. Its count includes its share of the bonds, so a formally empty shell has one too.", "Energies are from the valence-band top, and states are counted down to −17 eV. A shell may have gaps between its marks, so its centre is a mean and needn't be a level. Weight in a distant band can pull a mark far out, and the centre too.", "The shares of the highest filled and the lowest empty state are means over any states that are degenerate with them. Those within 0.3 eV can differ, since a flatter band nearby can outweigh that state.", "The rest of the states lies in shells that aren't named, such as most elements' outer s, or in no orbital, as between the atoms. Most metals' empty p shells aren't projected on, so their neighbours' counts and shares take in part of that weight.", "These states are calculated without spin–orbit coupling, which would split I 5p and Te 5p.", "The remaining notes are on the crystal's structure and ground state.", "The gap of a halide in r²SCAN+rVV10 is typically 25 to 35% too narrow, by our tests.", "With spin–orbit coupling a gap in r²SCAN+rVV10 is usually too narrow, so it needn't be nearer the real one than the gap without."], "values": {"filled_shells": {"K 3p": {"electrons_per_atom": 6.0, "centre_eV": -13.1, "lower_mark_eV": -13.2, "upper_mark_eV": -13.0}, "Te 5s": {"electrons_per_atom": 2.0, "centre_eV": -11.06, "lower_mark_eV": -15.3, "upper_mark_eV": -2.4}, "Te 5p": {"electrons_per_atom": 3.0, "centre_eV": null, "lower_mark_eV": null, "upper_mark_eV": -3.4}, "I 5p": {"electrons_per_atom": 5.4, "centre_eV": -1.37, "lower_mark_eV": -3.4, "upper_mark_eV": -0.5}, "Cl 3p": {"electrons_per_atom": 5.5, "centre_eV": -2.43, "lower_mark_eV": -4.5, "upper_mark_eV": -1.1}}, "shares_within_0.3_eV_of_the_valence_band_top_percent": {"I 5p": 81, "Cl 3p": 9, "Te 5s": 9, "the rest": 1}, "shares_within_0.3_eV_of_the_conduction_band_bottom_percent": {"Te 5p": 47, "I 5p": 41, "Cl 3p": 4, "the rest": 7}, "shares_of_the_highest_filled_state_percent": {"I 5p": 77, "Te 5s": 12, "Cl 3p": 10, "the rest": 1}, "shares_of_the_lowest_empty_state_percent": {"Te 5p": 49, "I 5p": 43, "Cl 3p": 1, "the rest": 8}}, "structure": {"cell": {"a": 13.03, "b": 8.097, "c": 8.088, "beta": 128.96}, "sites": [["K", "4i", 0.2504, 0, 0.7921], ["Te", "2a", 0, 0, 0], ["I", "8j", 0.0388, 0.2556, 0.2923], ["Cl", "4i", 0.2461, 0, 0.1802]], "relaxed_in": "r²SCAN+rVV10", "starting_structure": "a calculated one, made by putting other elements into a structure from the Materials Project or the Crystallography Open Database and relaxing it with the learned potential PET-OMat"}, "ground_state": {"method": "r²SCAN+rVV10", "program": "our DFT code", "energy_above_hull_meV_per_atom": 33, "magnetic_order": "none"}, "notes_on_the_results": {"notes": ["Part of Te 5p lies far down, among the s bands, which pull its lower mark down to −11.1 eV, and can pull its centre too, which comes out at −4.93 eV, so neither is given as a value.", "The highest energy at which K 3p holds most of the states is −13.04 eV, and the next band begins 0.25 eV above that."]}, "run_times": {"this_property": ["Our DFT code, r²SCAN+rVV10 single point with density of states (9 atoms, 5×5×5 k-mesh, 10×10×10 k-mesh for the density of states): 34 s on 16 vCPUs (Intel Xeon)."]}}